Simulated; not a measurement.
{"series": "Core levels of the products of the adsorption of the methylchlorosilanes on bare Cu₂O(111)", "what_changes": "the number of Cl", "about": "These values are gathered from the members' own records, and the series may have further members that aren't given here. A pair of members is compared in the methods that have both. The methods disagree on it if two put it in opposite orders, each by more than any stated margin, and it's otherwise too close to tell if one is within that margin. Signs are counted likewise. A percentage is null where the mean size is within the margin. Agreement between methods doesn't show that they're right.", "quantities": [{"quantity": "Si 2p3/2 binding energy from the clean face's vacuum level, in eV", "methods_and_checks": ["Plane-wave PAW DFT in VASP 6.6.1, as the difference of total energies with and without a core hole, corrected on a surface for the hole's periodic images. Each functional takes the same structure, which r²SCAN+rVV10 in our DFT code relaxed, mostly from a learned potential's proposal. Each element's binding energies are tied to one measured line, so the functionals' agreement on their size shows little, and it's their changes between members that test them. The runs have a frozen core, and on our test molecules r²SCAN's 2p shifts of Al, Si, P and S were on average 6 to 7% larger than all-electron PySCF's, by up to 0.6 eV, and some metals' were off by as large a share or more. A small shift whose initial- and final-state parts nearly cancel can be off by a larger one. A member with unlike atoms of an element gives the sort that its note names. Unless the quantity names an element, that atom can be of another element from one member to the next, as the one that binds comes first. Outside metals each face has its own zero, its vacuum level, so a change of binding energy between faces includes that of their potentials, and spectra wouldn't show it as it stands. Members can differ in their site and coverage, and their own records have the known errors."], "members": [{"member": "SiMe3Cl", "note": "2p3/2 of Si in C3H9Si, bonded to 3 C, and to O of the surface; its own record has a doubt; its sort is unchecked against measurements", "r²SCAN": 106.29, "HSE06": 106.34, "PBEsol": 106.23}, {"member": "SiCl4", "note": "2p3/2 of Si in Cl3Si, bonded to 3 Cl, and to O of the surface; its own record has a doubt; its sort is unchecked against measurements. Its energy was slow to settle, probably as electrons drifted into a level that the hole pulls down, so every functional's value may include some or all of that transfer.", "r²SCAN": 108.64, "HSE06": 108.86, "PBEsol": 108.4}], "agreement": {"margin": 0.1, "all methods": {"on_each_member's_sign": {"agree": 2, "disagree": 0}, "on_each_pair's_order": {"agree": 1, "disagree": 0}}, "HSE06 against r²SCAN": {"on_each_member's_sign": {"agree": 2, "disagree": 0}, "on_each_pair's_order": {"agree": 1, "disagree": 0}, "mean_difference": 0.135, "mean_absolute_difference_as_percent_of_the_mean_size": 0.1, "mean_absolute_difference_in_changes_between_members_as_percent_of_their_mean_size": 7.2}, "PBEsol against r²SCAN": {"on_each_member's_sign": {"agree": 2, "disagree": 0}, "on_each_pair's_order": {"agree": 1, "disagree": 0}, "mean_difference": -0.15, "mean_absolute_difference_as_percent_of_the_mean_size": 0.1, "mean_absolute_difference_in_changes_between_members_as_percent_of_their_mean_size": 7.7}}}, {"quantity": "shift of the named atom's line from the free molecule's, in eV", "methods_and_checks": ["Plane-wave PAW DFT in VASP 6.6.1, as the difference of total energies with and without a core hole, corrected on a surface for the hole's periodic images. Each functional takes the same structure, which r²SCAN+rVV10 in our DFT code relaxed, mostly from a learned potential's proposal. Each element's binding energies are tied to one measured line, so the functionals' agreement on their size shows little, and it's their changes between members that test them. The runs have a frozen core, and on our test molecules r²SCAN's 2p shifts of Al, Si, P and S were on average 6 to 7% larger than all-electron PySCF's, by up to 0.6 eV, and some metals' were off by as large a share or more. A small shift whose initial- and final-state parts nearly cancel can be off by a larger one. A member with unlike atoms of an element gives the sort that its note names. Unless the quantity names an element, that atom can be of another element from one member to the next, as the one that binds comes first. Outside metals each face has its own zero, its vacuum level, so a change of binding energy between faces includes that of their potentials, and spectra wouldn't show it as it stands. Members can differ in their site and coverage, and their own records have the known errors."], "members": [{"member": "SiMe3Cl", "note": "2p3/2 of Si in C3H9Si, bonded to 3 C, and to O of the surface; counted from free SiMe3Cl's Si bonded to 3 C and Cl; its own record has a doubt; its sort is unchecked against measurements", "r²SCAN": -0.62, "HSE06": -0.61, "PBEsol": -0.67}, {"member": "SiCl4", "note": "2p3/2 of Si in Cl3Si, bonded to 3 Cl, and to O of the surface; counted from free SiCl4's Si bonded to 4 Cl; its own record has a doubt; its sort is unchecked against measurements. Its energy was slow to settle, probably as electrons drifted into a level that the hole pulls down, so every functional's value may include some or all of that transfer.", "r²SCAN": -1.56, "HSE06": -1.41, "PBEsol": -1.58}], "agreement": {"margin": 0.1, "all methods": {"on_each_member's_sign": {"agree": 2, "disagree": 0}, "on_each_pair's_order": {"agree": 1, "disagree": 0}}, "HSE06 against r²SCAN": {"on_each_member's_sign": {"agree": 2, "disagree": 0}, "on_each_pair's_order": {"agree": 1, "disagree": 0}, "mean_difference": 0.08, "mean_absolute_difference_as_percent_of_the_mean_size": 7.3, "mean_absolute_difference_in_changes_between_members_as_percent_of_their_mean_size": 14.9}, "PBEsol against r²SCAN": {"on_each_member's_sign": {"agree": 2, "disagree": 0}, "on_each_pair's_order": {"agree": 1, "disagree": 0}, "mean_difference": -0.035, "mean_absolute_difference_as_percent_of_the_mean_size": 3.2, "mean_absolute_difference_in_changes_between_members_as_percent_of_their_mean_size": 3.2}}}, {"quantity": "Cl 2p3/2 binding energy from the clean face's vacuum level, in eV", "methods_and_checks": ["Plane-wave PAW DFT in VASP 6.6.1, as the difference of total energies with and without a core hole, corrected on a surface for the hole's periodic images. Each functional takes the same structure, which r²SCAN+rVV10 in our DFT code relaxed, mostly from a learned potential's proposal. Each element's binding energies are tied to one measured line, so the functionals' agreement on their size shows little, and it's their changes between members that test them. The runs have a frozen core, and on our test molecules r²SCAN's 2p shifts of Al, Si, P and S were on average 6 to 7% larger than all-electron PySCF's, by up to 0.6 eV, and some metals' were off by as large a share or more. A small shift whose initial- and final-state parts nearly cancel can be off by a larger one. A member with unlike atoms of an element gives the sort that its note names. Unless the quantity names an element, that atom can be of another element from one member to the next, as the one that binds comes first. Outside metals each face has its own zero, its vacuum level, so a change of binding energy between faces includes that of their potentials, and spectra wouldn't show it as it stands. Members can differ in their site and coverage, and their own records have the known errors."], "members": [{"member": "SiMe3Cl", "note": "2p3/2 of Cl, bonded to Cu of the surface; its own record has a doubt; its sort is unchecked against measurements", "r²SCAN": 203.12, "HSE06": 203.05, "PBEsol": 203.2}, {"member": "SiCl4", "note": "2p3/2 of Cl, bonded to Cu of the surface; its own record has a doubt; its sort is unchecked against measurements", "r²SCAN": 203.09, "HSE06": 203.05, "PBEsol": 203.17}], "agreement": {"margin": 0.1, "all methods": {"on_each_member's_sign": {"agree": 2, "disagree": 0}, "on_each_pair's_order": {"agree": 0, "disagree": 0, "too_close_to_tell": 1}}, "HSE06 against r²SCAN": {"on_each_member's_sign": {"agree": 2, "disagree": 0}, "on_each_pair's_order": {"agree": 0, "disagree": 0, "too_close_to_tell": 1}, "mean_difference": -0.055, "mean_absolute_difference_as_percent_of_the_mean_size": 0.0, "mean_absolute_difference_in_changes_between_members_as_percent_of_their_mean_size": null}, "PBEsol against r²SCAN": {"on_each_member's_sign": {"agree": 2, "disagree": 0}, "on_each_pair's_order": {"agree": 0, "disagree": 0, "too_close_to_tell": 1}, "mean_difference": 0.08, "mean_absolute_difference_as_percent_of_the_mean_size": 0.0, "mean_absolute_difference_in_changes_between_members_as_percent_of_their_mean_size": null}}}, {"quantity": "shift from the substrate's own line, of a surface atom that the species has changed, in eV", "methods_and_checks": ["Plane-wave PAW DFT in VASP 6.6.1, as the difference of total energies with and without a core hole, corrected on a surface for the hole's periodic images. Each functional takes the same structure, which r²SCAN+rVV10 in our DFT code relaxed, mostly from a learned potential's proposal. Each element's binding energies are tied to one measured line, so the functionals' agreement on their size shows little, and it's their changes between members that test them. The runs have a frozen core, and on our test molecules r²SCAN's 2p shifts of Al, Si, P and S were on average 6 to 7% larger than all-electron PySCF's, by up to 0.6 eV, and some metals' were off by as large a share or more. A small shift whose initial- and final-state parts nearly cancel can be off by a larger one. A member with unlike atoms of an element gives the sort that its note names. Unless the quantity names an element, that atom can be of another element from one member to the next, as the one that binds comes first. Outside metals each face has its own zero, its vacuum level, so a change of binding energy between faces includes that of their potentials, and spectra wouldn't show it as it stands. Members can differ in their site and coverage, and their own records have the known errors."], "members": [{"member": "SiMe3Cl", "note": "2p3/2 of surface Cu bonded to O, and to Cl of the species; its own record has a doubt; its sort is unchecked against measurements", "r²SCAN": 0.27, "HSE06": 0.27, "PBEsol": 0.26}, {"member": "SiCl4", "note": "2p3/2 of surface Cu bonded to O, and to Cl of the species; the mean of 1 at 0.43 and 1 at 0.31 in r²SCAN; its own record has a doubt; its sort is unchecked against measurements", "r²SCAN": 0.37, "HSE06": 0.41, "PBEsol": 0.36}], "agreement": {"margin": 0.1, "all methods": {"on_each_member's_sign": {"agree": 2, "disagree": 0}, "on_each_pair's_order": {"agree": 0, "disagree": 0, "too_close_to_tell": 1}}, "HSE06 against r²SCAN": {"on_each_member's_sign": {"agree": 2, "disagree": 0}, "on_each_pair's_order": {"agree": 0, "disagree": 0, "too_close_to_tell": 1}, "mean_difference": 0.02, "mean_absolute_difference_as_percent_of_the_mean_size": 6.2, "mean_absolute_difference_in_changes_between_members_as_percent_of_their_mean_size": null}, "PBEsol against r²SCAN": {"on_each_member's_sign": {"agree": 2, "disagree": 0}, "on_each_pair's_order": {"agree": 0, "disagree": 0, "too_close_to_tell": 1}, "mean_difference": -0.01, "mean_absolute_difference_as_percent_of_the_mean_size": 3.1, "mean_absolute_difference_in_changes_between_members_as_percent_of_their_mean_size": null}}}]}